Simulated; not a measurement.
{"formula": "Ti2PtCuGa2", "space_group": "P-6m2", "property": "plasma frequency and Fermi velocity", "method": {"name": "r²SCAN", "program": "The DFT code and BoltzTraP2 26.3.1", "known_error": "In our tests on 28 metals, its plasma frequencies missed the measured ones by 13% in the median and were mostly too high, most of all in the magnets Fe and FeSn, at 1.7 and 2.6 times the measured."}, "notes": ["BoltzTraP2 interpolated the bands from 189 irreducible k-points. The sums over the Fermi surface are at 300 K, without spin–orbit coupling. The plasma frequency is Drude's, unscreened. All electrons are taken to have one mean free path λ, which isn't calculated. Correlations that make electrons heavier are left out.", "These are the figures of the magnetic order that is given, and can change much with that order.", "The remaining notes are on the crystal's structure and ground state.", "r²SCAN can give a metal moments that are too large, or that the real one lacks, and can choose the wrong order."], "caution": "The crystal's structure or ground state is in some doubt; see the notes after the results.", "values": {"plasma_frequency_eV": 3.74, "rms_fermi_velocity_1e5_m_per_s": 4.5, "resistivity_times_mean_free_path_1e-16_ohm_m2": 16.6, "lowest_plasma_frequency_eV": 3.01, "highest_plasma_frequency_eV": 4.88, "resistivity_times_mean_free_path_along_best_axis_1e-16_ohm_m2": 10.4, "resistivity_times_mean_free_path_along_worst_axis_1e-16_ohm_m2": 23.8, "spin_polarisation_of_current_percent": -39}, "structure": {"cell": {"a": 4.279, "c": 5.67}, "sites": [["Ti", "2g", 0, 0, 0.2468], ["Pt", "1c", "1/3", "2/3", 0], ["Cu", "1f", "2/3", "1/3", 0.5], ["Ga", "1d", "1/3", "2/3", 0.5], ["Ga", "1e", "2/3", "1/3", 0]], "relaxed_in": "r²SCAN", "starting_structure": "a calculated one from the Open Quantum Materials Database"}, "ground_state": {"method": "r²SCAN", "program": "dft", "energy_above_hull_meV_per_atom": 21, "magnetic_order": "ferromagnetic", "kind_of_order_is_decided_in_this_method": false}, "notes_on_the_results": {"notes": ["The plasma frequency is 3.01 eV in the ab plane and 4.88 along c, with a root mean square of 3.74.", "The resistivity times λ is 23.8 × 10⁻¹⁶ Ω m² in the ab plane and 10.4 along c, with a harmonic mean of 16.6.", "The mean plasma frequency is 2.07 eV for the majority spin and 3.12 eV for the minority spin, which add in squares. In these sums the two spins have 0.19 and 0.21 states per eV and atom, with root-mean-square velocities of 3.61 and 5.16 × 10⁵ m/s. With one relaxation time, the current's spin polarisation is 39%, in favour of the minority spin.", "The remaining notes are on the crystal's structure and ground state.", "The magnetic order is undecided, since the lowest states are too close to rank with confidence."]}, "run_times": {"this_property": ["r²SCAN single point with band energies, 3 runs (6 atoms, 12×12×12 k-mesh, spin-polarised): from 14 s (bands at 80 k-points) to 28 s (bands at 320 k-points) on 16 vCPUs (AMD EPYC), summing to 59 s.", "BoltzTraP2, band interpolation and Boltzmann transport, 2 runs (6 atoms, 12 bands): 10 s (80 irreducible k-points) and 10 s (189 irreducible k-points) on 4 vCPUs (AMD EPYC).", "Together these used 17 vCPU-minutes."]}}